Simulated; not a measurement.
{"formula": "NaCu3O2", "space_group": "Ibam", "property": "relaxed structure and formation energy", "method": {"name": "r²SCAN", "program": "dft", "known_error": "On oxides and halides in our tests, it missed measured formation enthalpies by 0.07 eV per atom and volumes by 1% on average. Its competing phases and elements may have used any of our builds. Put on one zero, their energies agreed within 0.13 meV per atom in nine of ten, but about one magnetic run in fifty ended in another state."}, "notes": ["A learned potential took the relaxation's first steps, and DFT finished it. No distortion of lower symmetry was looked for, except any that an order of spins or orbitals brings, so the crystal may be unstable against one.", "The hull is built from a list of measured and predicted phases of these elements, in the same method. Most of those were relaxed by a learned potential and then loosely by DFT, which in a few left the potential's cell as it was.", "In our tests the cohesive energies of 22 transition metals missed by 0.4 eV per atom on average, and a compound carries its elements' errors in proportion.", "A label such as Cu1 counts that element's sites, in the structure's order.", "The formation energy is relative to bcc Na, fcc Cu and O₂ molecules.", "The relaxed crystal is itself among the listed phases, one from the Materials Project.", "r²SCAN binds monovalent Cu in oxides too weakly against divalent Cu and the metal, by about 0.1 eV for each Cu atom in our test against measurement. So it makes Cu₂O unstable against CuO and Cu, though the real one is stable.", "r²SCAN puts Cu's and Ag's filled d levels too high, so such a compound's gap is typically 0.8 to 1.5 eV too narrow, and can close."], "values": {"formation_energy_eV_per_atom": -0.772, "energy_above_hull_meV_per_atom": 61, "cohesive_energy_eV_per_atom": 3.85, "band_gap_eV": 1.17, "gap_is_direct": true, "least_direct_gap_eV": 1.17, "density_g_per_cm3": 5.35, "volume_Å3_per_atom": 12.7, "magnetic_order": "none", "dimensions_of_bonding": 3, "is_polar": false, "nearest_neighbours_Å": {"Cu–O": 1.85, "Na–O": 2.28}, "neighbours": {"Na": "4 O at 2.28 Å [NaO₄ tetrahedron, angles 103 to 120°]", "Cu1": "2 O at 1.88 Å (180° apart) and 2 Cu at 2.74 Å", "Cu2": "2 O at 1.85 Å (180° apart), 4 Cu (2 at 2.74 and 2 at 2.92 Å) and 2 Na at 2.79 Å", "O": "3 Cu (2 at 1.85 and 1 at 1.88 Å) and 2 Na at 2.28 Å [OCu₃Na₂ square pyramid]"}, "shortest_distances_of_other_pairs_Å": {"Na–Na": 2.74}, "lowest_mixture_of_other_formulas": [{"formula": "NaCu2O2", "space_group": "Pnma", "share_of_atoms": 0.833, "formation_energy_eV_per_atom": -1.0, "structure_is_from": "the Materials Project"}, {"formula": "Cu", "share_of_atoms": 0.167}], "energy_above_that_mixture_meV_per_atom": 61}, "structure": {"cell": {"a": 5.839, "b": 9.517, "c": 5.483}, "sites": [["Na", "4a", 0, 0, 0.25], ["Cu", "4d", 0.5, 0, 0], ["Cu", "8e", 0.25, 0.25, 0.25], ["O", "8j", 0.2436, 0.1194, 0]], "relaxed_in": "r²SCAN", "before_relaxation": {"source": "a calculated one from the Materials Project", "space_group": "Ibam", "cell": {"a": 5.958, "b": 9.562, "c": 5.552}, "sites": [["Na", "4a", 0, 0, 0.25], ["Cu", "4d", 0.5, 0, 0], ["Cu", "8e", 0.25, 0.25, 0.25], ["O", "8j", 0.2449, 0.119, 0]]}}, "notes_on_the_results": {"notes": ["Through its 4 O, Na shares edges with 2 Na. That count leaves out Cu.", "Learned potentials relaxed some other structures of this formula and put them higher, and DFT didn't calculate them, so one may still be lower. The nearest are in space groups Pbca and P-3m1, and are estimated to lie about 45 and 135 meV per atom higher.", "No moments survive from a start with parallel spins.", "The band gap is direct, at a point near k = (0, 0.13, 0). Here k is in the reciprocal axes of the conventional cell."]}, "run_times": {"relaxation_and_ground_state": ["r²SCAN single point, 2 runs (12 atoms): 10 s (245 k-points) and 11 s (72 k-points, spin-polarised) on 4 vCPUs (Intel Xeon 6975P-C).", "r²SCAN relaxation (12 atoms, 72 k-points, 5 steps): 9 s on 4 vCPUs (Intel Xeon 6975P-C).", "r²SCAN single point with band energies, 4 runs (12 atoms, 72 k-points): from 10 s (bands at 5 k-points) to 19 s (bands at 18 k-points) on 4 vCPUs (Intel Xeon), summing to 54 s.", "Together these used 5.6 vCPU-minutes."]}}